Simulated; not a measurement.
{"formula": "PbY2Br2", "space_group": "R-3m", "property": "Bader charges", "method": {"name": "r²SCAN+rVV10, with Bader's analysis of the density", "program": "our DFT code", "known_error": "In our tests on over 100 crystals, our DFT code's and VASP's mean charges of an element differed by 0.01 e in the median, and by about 0.3 e at most, in perchlorates, where our DFT code's match a calculation with all the electrons."}, "notes": ["A Bader charge is not an oxidation state: in a salt it's usually smaller, and in an alloy it also counts how the atoms share the space.", "Our own script averages the atoms' charges, and gives any maximum of the density on a bond between two like atoms of a non-metal or metalloid to those atoms.", "The values leave out spin–orbit coupling.", "The remaining notes are on the crystal's structure and ground state.", "Without spin–orbit coupling, the gap in r²SCAN+rVV10 of a compound of Pb, Bi or Po can be far wider than the real one, as it is in PbTe and Bi₂Te₃.", "With spin–orbit coupling a gap in r²SCAN+rVV10 is usually too narrow, so it needn't be nearer the real one than the gap without."], "structure": {"cell": {"a": 4.289, "c": 29.513}, "sites": [["Pb", "3a", 0, 0, 0], ["Y", "6c", 0, 0, 0.3925], ["Br", "6c", 0, 0, 0.2179]], "relaxed_in": "r²SCAN+rVV10", "starting_structure": "a calculated one from the Alexandria database"}, "values": {"mean_charges_e": {"Pb": -2.0, "Y": 1.79, "Br": -0.79}, "mean_basin_volumes_Å3": {"Pb": 42.3, "Y": 17.0, "Br": 40.0}}, "ground_state": {"method": "r²SCAN+rVV10", "program": "our DFT code", "energy_above_hull_meV_per_atom": 22, "magnetic_order": "none"}, "notes_on_the_results": {"notes": ["The remaining notes are on the crystal's structure and ground state.", "Spin–orbit coupling takes the ground state's density of states at the Fermi level from 0.00 to 0.10 per eV per atom."]}, "run_times": {"this_property": ["Our DFT code, r²SCAN+rVV10 single point with Bader charges (5 atoms, 338 k-points): 16 s on 4 vCPUs (Intel Xeon)."]}}